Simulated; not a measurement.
{"formula": "MnCoGe", "space_group": "Pnma", "property": "phonon-limited electrical resistivity", "method": {"name": "Harmonic phonons and their coupling to each spin's electrons by linear response in PBEsol, without spin–orbit coupling, and then the Boltzmann equation with the spins held in the ground state's order, whose result our own script scales to the converged plasma energies", "program": "dft", "known_error": "It leaves out magnons and disorder of the spins, and in our tests it gave 0.24 to 0.79 times the measured resistivities of seven magnets that are ordered at 300 K, and Fe's current a polarisation of 21%, against 77% measured in a film (arXiv:2412.20531)."}, "notes": ["The mesh of phonons stands for a supercell 11 Å wide.", "The resistivity that is given without an axis is the inverse of the conductivity's mean over directions, any mean free path is a mean too, and each plasma energy a root mean square.", "Magnons and disorder of the spins are left out. They add to the resistivity and mix the two spins' currents, the more so the nearer the ordering temperature is, which isn't calculated here.", "A magnet's phonons are interpolated plainly, with no correction from the mesh for the Fermi surface, which can put λ a fifth or more off.", "These numbers are for spins that are held in order, which can itself make directions differ. If the real crystal orders only below 300 K, or not at all, then at 300 K its current isn't polarised, and any disordered moments may scatter more than the phonons do.", "It's in PBEsol since the DFT code's linear response in r²SCAN doesn't take magnets.", "The remaining notes are on the crystal's structure and ground state.", "A real form can lie above another if it is made at high pressure or temperature. DFT can also misrank two forms, as r²SCAN puts rutile above anatase, and hcp Co above bcc.", "r²SCAN puts the magnetic metals Cr, Fe and Co too low in energy beside many of their compounds, so one that has been made can seem unstable, most of all where that element is among its competing phases.", "r²SCAN can give a metal moments that are too large, or that the real one lacks, and can choose the wrong order.", "r²SCAN's large moments on Mn made several metals' volumes over 5% too large in our tests."], "values": {"resistivity_300K_microohm_cm": 34, "resistivity_by_axis_300K_microohm_cm": {"a": 41, "b": 29, "c": 34}, "current_weighted_mean_free_path_300K_nm": 10, "currents_spin_polarisation_towards_the_majority_percent": 81, "largest_size_of_that_polarisation_along_any_direction_percent": 90, "carriers_by_spin": {"majority": {"plasma_energy_eV": 2.3, "states_at_fermi_level_per_eV_per_atom": 0.18, "electron_phonon_coupling_lambda": 0.16, "transport_electron_phonon_coupling": 0.17}, "minority": {"plasma_energy_eV": 1.4, "states_at_fermi_level_per_eV_per_atom": 0.36, "electron_phonon_coupling_lambda": 0.59, "transport_electron_phonon_coupling": 0.6}}}, "structure": {"cell": {"a": 5.903, "b": 3.828, "c": 6.89}, "sites": [["Mn", "4c", 0.0147, 0.25, 0.194], ["Co", "4c", 0.161, 0.25, 0.558], ["Ge", "4c", 0.2707, 0.25, 0.882]], "relaxed_in": "r²SCAN", "starting_structure": "a calculated one from the Materials Project"}, "measured": ["The measured Curie temperature is about 345 K (quoted by Wu et al., Scientific Reports, 2015)."], "ground_state": {"method": "r²SCAN", "program": "dft", "energy_above_hull_meV_per_atom": 21, "magnetic_order": "ferromagnetic"}, "notes_on_the_results": {"notes": ["The values aren't for the structure given, but for the one to which it relaxes again in PBEsol, where its volume is 4.9% smaller, its cell's proportions change by 5% and its atoms move by up to 0.11 Å. The moments within its atoms' spheres are 15% below the ground state's, and its net moment is 3.57 μB per formula unit, against the ground state's 4.01.", "The current is shared between the spins by Ziman's formula, as if only phonons scattered, and no collision flipped a spin. Its polarisation is then +81% in the mean over directions, and runs from +67% to +90% with the direction.", "Any mean free path isn't scaled to the converged plasma energies, and its convergence wasn't checked. With an eighth of the points on the mesh for the Fermi surface, the resistivity differs by up to 4%. For any spin that carries much of the current, the full mesh's density of states is within 3% of the converged one. The phonons' own mesh wasn't refined. At q = (0, 0, 0.5), q = (0, 0.5, 0), q = (0, 0.5, 0.5), q = (0.5, 0, 0.5), q = (0.5, 0.5, 0) and q = (0.5, 0.5, 0.5) in the reciprocal axes of the cell that is given, where a distortion would double the primitive cell, the phonons are merely interpolated, so an instability there could be missed.", "The remaining notes are on the crystal's structure and ground state.", "The crystal lies 21 meV per atom above another structure of this formula, one built by analogy with a form of MnRhGe, in space group Ima2."]}, "run_times": {"this_property": ["PBEsol single point (12 atoms, 60 k-points, spin-polarised): 12 s on 4 vCPUs (AMD EPYC).", "PBEsol single point (12 atoms, 600 k-points, spin-polarised): 15 s on 16 vCPUs (AMD EPYC).", "PBEsol relaxation (12 atoms, 240 k-points, spin-polarised, 7 steps): 20 s on 16 vCPUs (AMD EPYC).", "PBEsol DFPT electron–phonon coupling with its ground state and Boltzmann resistivity (12 atoms, 324 k-points, 12-point q-mesh, 6,144-point fine k- and q-mesh, spin-polarised): 1.7 h on 60 vCPUs (Intel Xeon).", "Together these used 103 vCPU-hours."]}}